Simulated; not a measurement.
{"formula": "Ba2GeS5", "space_group": "Cm", "property": "refractive index and optical absorption", "method": {"name": "r²SCAN+rVV10 by independent particles, moved to HSE06's gap, without excitons, local fields, phonons or spin–orbit coupling", "program": "dft", "known_error": "In our tests on 54 crystals with direct gaps over 1.2 eV, it missed the refractive index measured below the gap by 3% on average, while Abbe numbers were about a quarter too high, and absorption near the edge was often only half the measured."}, "notes": ["The onsets share the error of HSE06's gap. In our tests on 150 semiconductors to which it gave 1 to 4 eV, HSE06 missed the measured gap by 0.3 eV on average, and was up to about 1 eV too narrow in ionic ones.", "Coordinates of k are in the reciprocal axes of the conventional cell.", "The remaining notes are on the crystal's structure and ground state.", "The gap in r²SCAN+rVV10 is typically 20 to 30% too narrow, by our tests."], "values": {"refractive_index_at_long_wavelengths": 2.25, "electronic_permittivity": 5.08, "refractive_index_at_589_nm": 2.37, "refractive_index_at_589_nm_by_polarisation": {"at 26° from a": 2.32, "along b": 2.39, "at 11° from c": 2.39}, "birefringence_at_long_wavelengths": 0.081, "birefringence_at_589_nm": 0.076, "abbe_number": null, "onset_of_direct_absorption_at_1_per_μm_eV": 2.92, "onset_above_band_gap_eV": 0.41, "onset_of_direct_absorption_at_10_per_μm_eV": 3.96, "direct_absorption_at_589_nm_per_μm": 0, "efficiency_of_an_ideal_solar_cell_0.5_μm_thick_by_direct_absorption_percent": 6.4}, "structure": {"cell": {"a": 8.3, "b": 10.153, "c": 6.485, "beta": 127.5}, "sites": [["Ba", "4b", 0, 0.2395, 0], ["Ge", "2a", 0.4899, 0, 0.365], ["S", "2a", 0.2433, 0, 0.9458], ["S", "2a", 0.751, 0, 0.079], ["S", "2a", 0.7989, 0, 0.4328], ["S", "4b", 0.4846, 0.1945, 0.5062]], "relaxed_in": "r²SCAN+rVV10", "starting_structure": "a calculated one from the Alexandria database"}, "ground_state": {"method": "r²SCAN+rVV10", "program": "dft", "energy_above_hull_meV_per_atom": 88, "magnetic_order": "none"}, "notes_on_the_results": {"notes": ["Every transition is moved up by 0.74 eV, which makes the least direct gap 2.60 eV, as in HSE06. The band gap in HSE06 is 2.51 eV, and without phonons nothing is absorbed between the two.", "The transition across r²SCAN+rVV10's least direct gap, at the zone-boundary point k = (0, 0, 0.5), is weak: its Kane energy 2|p|²/m is 0.06 eV, as a mean over polarisations. The first transition at that point whose mean Kane energy is 1 eV or more lies 2.49 eV higher.", "Direct absorption that is under 1 per μm, but can still matter in a thick piece, begins at the least direct gap of 2.60 eV.", "Some polarisation reaches 1 per μm at 2.64 eV, and at 3.35 eV all of them do, a spread of 0.72 eV. The first polarisation lies along b and the last at 15° from c, 90° apart.", "Up to 10 eV, the mean ε₂, smoothed by 0.1 eV, has a peak of 8.4 at 7.8 eV.", "The mean index rises by 0.1037 from 656 to 486 nm, for an Abbe number of 13.2, which doesn't count, since the crystal absorbs at or near those wavelengths.", "Sunlight (AM1.5G) offers 6.0 mA/cm² above the band gap of 2.51 eV, of which a film 500 nm thick on a mirror, with no reflection at its front, absorbs 3.2 by direct transitions. With only the radiative loss of a perfect absorber with that gap, a film's efficiency would be 6.4%."]}, "run_times": {"this_property": ["HSE06 single point with band energies (8 atoms, 60 k-points, bands at 6 k-points): 30 s on 16 vCPUs (AMD EPYC).", "r²SCAN+rVV10 single point with independent-particle optics, 2 runs (8 atoms, 90 k-points): 39 s (1 k-point for the optics, 25 empty bands) and 5.7 min (50 empty bands, k·p interpolation between the k-points) on 4 vCPUs (AMD EPYC).", "Together these used 33 vCPU-minutes."]}}